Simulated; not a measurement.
{"formula": "MgMnSn", "space_group": "Pnma", "property": "band gap", "method": {"name": "HSE06, without phonons or spin–orbit coupling", "program": "dft", "known_error": "In our tests HSE06 closed several narrow gaps, of up to 0.3 eV, and an optical one of 0.75 eV. A zero can also be false where the real crystal has a lower symmetry."}, "notes": ["The remaining notes are on the crystal's structure and ground state.", "r²SCAN can give a metal moments that are too large, or that the real one lacks, and can choose the wrong order.", "r²SCAN's large moments on Mn made several metals' volumes over 5% too large in our tests."], "caution": "The crystal's structure or ground state is in some doubt; see the notes after the results.", "structure": {"cell": {"a": 7.426, "b": 4.258, "c": 8.088}, "sites": [["Mg", "4c", -0.0369, 0.25, 0.1862], ["Mn", "4c", 0.3791, 0.25, 0.94], ["Sn", "4c", 0.2503, 0.25, 0.6216]], "relaxed_in": "r²SCAN", "starting_structure": "a guess, made by putting other elements into a known structure and scaling its cell"}, "values": {"band_gap_eV": 0.0}, "ground_state": {"method": "r²SCAN", "program": "dft", "energy_above_hull_meV_per_atom": 49, "band_gap_eV": 0.0, "band_gap_with_spin_orbit_eV": 0.0, "magnetic_order": "antiferromagnetic"}, "notes_on_the_results": {"notes": ["The valence and conduction bands overlap, by at least 0.27 eV.", "The remaining notes are on the crystal's structure and ground state.", "The crystal lies 49 meV per atom above another structure of this formula, one built by analogy with a form of MgMnGe, in space group P4/nmm.", "In its magnetic order, a distortion strains the crystal by up to 1.0% and shifts atoms by up to 0.04 Å, which is averaged out in the structure that is given."]}, "run_times": {"this_property": ["HSE06 single point with band energies (24 atoms, 36 k-points, bands at 14 k-points, spin-polarised): 2.3 min on 32 vCPUs (Intel Xeon).", "HSE06 single point (24 atoms, 36 k-points, spin-polarised): 69 s on 32 vCPUs (Intel Xeon).", "Together these used 1.8 vCPU-hours."]}}